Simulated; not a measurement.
{"formula": "CsRb2SbBr6", "space_group": "P2_1/c", "property": "Bader charges", "method": {"name": "r²SCAN+rVV10, with Bader's analysis of the density", "program": "our DFT code", "known_error": "In our tests on over 100 crystals, our DFT code's and VASP's mean charges of an element differed by 0.01 e in the median, and by about 0.3 e at most, in perchlorates, where our DFT code's match a calculation with all the electrons."}, "notes": ["A Bader charge is not an oxidation state: in a salt it's usually smaller, and in an alloy it also counts how the atoms share the space.", "Our own script averages the atoms' charges, and gives any maximum of the density on a bond between two like atoms of a non-metal or metalloid to those atoms.", "The values leave out spin–orbit coupling.", "The remaining notes are on the crystal's structure and ground state.", "The gap of a halide in r²SCAN+rVV10 is typically 25 to 35% too narrow, by our tests.", "With spin–orbit coupling a gap in r²SCAN+rVV10 is usually too narrow, so it needn't be nearer the real one than the gap without."], "values": {"mean_charges_e": {"Cs": 0.84, "Rb": 0.85, "Sb": 1.46, "Br": -0.67}, "mean_basin_volumes_Å3": {"Cs": 39.7, "Rb": 29.5, "Sb": 20.4, "Br": 43.5}}, "structure": {"cell": {"a": 7.943, "b": 8.88, "c": 14.301, "beta": 128.89}, "sites": [["Cs", "2a", 0, 0, 0], ["Rb", "4e", 0.2788, 0.0877, 0.7398], ["Sb", "2d", 0.5, 0, 0.5], ["Br", "4e", 0.1154, 0.0811, 0.2748], ["Br", "4e", 0.261, 0.6605, 0.0506], ["Br", "4e", 0.4543, 0.2359, 0.0933]], "relaxed_in": "r²SCAN+rVV10", "starting_structure": "a calculated one from the Alexandria database"}, "ground_state": {"method": "r²SCAN+rVV10", "program": "our DFT code", "energy_above_hull_meV_per_atom": 45, "magnetic_order": "none"}, "notes_on_the_results": {"notes": ["The basins leave out 3% of the cell, where the density is under 0.001 electrons per bohr³."]}, "run_times": {"this_property": ["Our DFT code, r²SCAN+rVV10 single point with Bader charges (20 atoms, 60 k-points): 25 s on 16 vCPUs (Intel Xeon)."]}}